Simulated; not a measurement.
{"material": "amorphous HfZnO₃ on 4H-SiC", "family": "amorphous insulators on GaN and silicon carbide", "design": {"channel": "4H-SiC", "host": "Hf", "guest": "Zn", "share": 0.5, "nitrogen": 0}, "what": "one periodic stack of amorphous HfZnO₃ and 4H-SiC(0001), with two interfaces", "formula": "Hf21Zn21C120H24O75Si120", "method": "Quenched from the melt with the learned potential PET-MAD, and partly relaxed in r²SCAN with the channel's inner planes held. The barriers use this stack's line-up, HSE06 edges for the channel, and dielectric-dependent PBE0 edges for the vibrating glass. The channel is two mirrored halves, whose backs are capped with hydrogen and face each other across a gap.", "check_against_measurements": {"summary": "Barriers for holes were compared with 18 photoemission values from three groups, mostly of simple oxides on GaN. A change of insulator within one group's values was 0.63 eV off, against 1.03 eV for predicting no change, but among the metal oxides alone it was hardly better than predicting no change. Barriers for electrons failed the same check (1.6 eV off, no better than no change), and oxynitrides, the interface's own dipole and the other properties are unchecked.", "properties": {"barrier for holes": {"bar": "missed, with an error in a change of 0.63 eV, where 0.5 was allowed and predicting no change gives 1.03", "least_change_taken_as_resolved": "0.65 eV"}}, "failed": {"barrier for electrons": "an error in a change of 1.63 eV, against a bar of 0.50 and 1.60 for predicting no change"}}, "known_limit": "Against 12 measured cases on GaN and SiC, ten of this method's conduction edges were within about 0.8 eV, as often high as low. MgO's was about 3 eV too low, and that of an oxide of Al and Ti 1.5 eV too high. So a change in the barrier for electrons between insulators was no better than predicting none.", "caveats": ["By our own rule, a cell is partly crystallised if its cations' strongest Bragg peak is over half a perfect crystal's. Glassy ones have 0.15 to 0.4 of it, and some lie between.", "The hybrid's gaps of these glasses can miss those of real films by about 2 eV either way. Silica's is 9.9 eV against a measured 8.9 (Afanas'ev and Stesmans, 2000), and MgO's barriers on GaN are 2.3 eV for holes and 0.1 for electrons, against a measured 1.2 and 2.8 (Supardan and colleagues, 2019)."], "against_photoemission": "This very pair wasn't compared. In the check's Al₂Hf₂O₇ on 4H-SiC, the insulator's conduction edge over the channel's valence edge is 0.24 eV below one group's measured value, and the barrier for holes is 1.01 eV above one group's measured value. In the check's HfO₂ on 4H-SiC, the insulator's conduction edge over the channel's valence edge is 0.23 eV above one group's measured value, and the barrier for holes is 0.57 eV above one group's measured value. This design may miss by another amount.", "quench_ps": 13.8, "partly_crystallised": false, "strongest_bragg_peak_of_the_cations": 0.367, "barriers_ev": {"electrons": -0.385, "holes": 2.257}, "r2scan_gap_at_one_k_point_ev": 2.229, "largest_force_left_ev_angstrom": 0.18, "structure_from_learned_potential": {"lattice_angstrom": [[9.228, 5.328, 0.0], [-9.228, 5.328, 0.0], [0.0, 0.0, 45.528]], "sites_fractional": [["Si", 0.9989, 0.5012, 0.6023], ["Si", 0.1665, 0.8334, 0.6017], ["Si", 0.0013, 0.0063, 0.6035], ["Si", 0.1665, 0.3346, 0.6013], ["Si", 0.3324, 0.6687, 0.6024], ["Si", 0.3338, 0.1689, 0.6017], ["Si", 0.4976, 0.5011, 0.6022], ["Si", 0.6679, 0.8335, 0.6017], ["Si", 0.4998, 0.9963, 0.6007], ["Si", 0.6672, 0.3336, 0.6015], ["Si", 0.829, 0.6633, 0.6025], ["Si", 0.8355, 0.1648, 0.6037], ["C", 0.1663, 0.6674, 0.588], ["C", 0.3335, 0.0001, 0.5882], ["C", 0.1673, 0.1684, 0.5879], ["C", 0.3326, 0.502, 0.5885], ["C", 0.4999, 0.8314, 0.5876], ["C", 0.5004, 0.3353, 0.5882], ["C", 0.6655, 0.6657, 0.5884], ["C", 0.8346, 0.0008, 0.5882], ["C", 0.6683, 0.1656, 0.5891], ["C", 0.8328, 0.5001, 0.5878], ["C", 0.9982, 0.8346, 0.59], ["C", 0.9985, 0.3333, 0.5889], ["Si", 0.1666, 0.6667, 0.5467], ["Si", 0.3332, 0.9999, 0.5466], ["Si", 0.1666, 0.1668, 0.5467], ["Si", 0.3333, 0.5005, 0.5468], ["Si", 0.4998, 0.8327, 0.5464], ["Si", 0.5, 0.3339, 0.5467], ["Si", 0.6665, 0.6663, 0.5468], ["Si", 0.8338, 0.0004, 0.5469], ["Si", 0.6674, 0.1665, 0.547], ["Si", 0.8332, 0.5001, 0.5466], ["Si", 0.9994, 0.8337, 0.5474], ["Si", 0.9992, 0.333, 0.547], ["C", 0.1667, 0.5, 0.5329], ["C", 0.3333, 0.8333, 0.5329], ["C", 0.1667, 1.0, 0.5329], ["C", 0.3333, 0.3333, 0.5329], ["C", 0.5, 0.6667, 0.5329], ["C", 0.5, 0.1667, 0.5329], ["C", 0.6667, 0.5, 0.5329], ["C", 0.8333, 0.8333, 0.5329], ["C", 0.6667, 1.0, 0.5329], ["C", 0.8333, 0.3333, 0.5329], ["C", 0.0, 0.6667, 0.5329], ["C", 0.0, 0.1667, 0.5329], ["Si", 0.1667, 0.5, 0.4913], ["Si", 0.3333, 0.8333, 0.4913], ["Si", 0.1667, 1.0, 0.4913], ["Si", 0.3333, 0.3333, 0.4913], ["Si", 0.5, 0.6667, 0.4913], ["Si", 0.5, 0.1667, 0.4913], ["Si", 0.6667, 0.5, 0.4913], ["Si", 0.8333, 0.8333, 0.4913], ["Si", 0.6667, 1.0, 0.4913], ["Si", 0.8333, 0.3333, 0.4913], ["Si", 0.0, 0.6667, 0.4913], ["Si", 0.0, 0.1667, 0.4913], ["C", 0.1667, 0.6667, 0.4775], ["C", 0.3333, 0.0, 0.4775], ["C", 0.1667, 0.1667, 0.4775], ["C", 0.3333, 0.5, 0.4775], ["C", 0.5, 0.8333, 0.4775], ["C", 0.5, 0.3333, 0.4775], ["C", 0.6667, 0.6667, 0.4775], ["C", 0.8333, 0.0, 0.4775], ["C", 0.6667, 0.1667, 0.4775], ["C", 0.8333, 0.5, 0.4775], ["C", 0.0, 0.8333, 0.4775], ["C", 0.0, 0.3333, 0.4775], ["Si", 0.1667, 0.6667, 0.436], ["Si", 0.3333, 0.0, 0.436], ["Si", 0.1667, 0.1667, 0.436], ["Si", 0.3333, 0.5, 0.436], ["Si", 0.5, 0.8333, 0.436], ["Si", 0.5, 0.3333, 0.436], ["Si", 0.6667, 0.6667, 0.436], ["Si", 0.8333, 0.0, 0.436], ["Si", 0.6667, 0.1667, 0.436], ["Si", 0.8333, 0.5, 0.436], ["Si", 0.0, 0.8333, 0.436], ["Si", 0.0, 0.3333, 0.436], ["C", 1.0, 0.5, 0.4223], ["C", 0.1667, 0.8333, 0.4223], ["C", 0.0, 0.0, 0.4223], ["C", 0.1667, 0.3333, 0.4223], ["C", 0.3333, 0.6667, 0.4223], ["C", 0.3333, 0.1667, 0.4223], ["C", 0.5, 0.5, 0.4223], ["C", 0.6667, 0.8333, 0.4223], ["C", 0.5, 1.0, 0.4223], ["C", 0.6667, 0.3333, 0.4223], ["C", 0.8333, 0.6667, 0.4223], ["C", 0.8333, 0.1667, 0.4223], ["Si", 1.0, 0.5, 0.3807], ["Si", 0.1667, 0.8333, 0.3807], ["Si", 0.0, 0.0, 0.3807], ["Si", 0.1667, 0.3333, 0.3807], ["Si", 0.3333, 0.6667, 0.3807], ["Si", 0.3333, 0.1667, 0.3807], ["Si", 0.5, 0.5, 0.3807], ["Si", 0.6667, 0.8333, 0.3807], ["Si", 0.5, 1.0, 0.3807], ["Si", 0.6667, 0.3333, 0.3807], ["Si", 0.8333, 0.6667, 0.3807], ["Si", 0.8333, 0.1667, 0.3807], ["C", 0.1667, 0.6667, 0.3669], ["C", 0.3333, 0.0, 0.3669], ["C", 0.1667, 0.1667, 0.3669], ["C", 0.3333, 0.5, 0.3669], ["C", 0.5, 0.8333, 0.3669], ["C", 0.5, 0.3333, 0.3669], ["C", 0.6667, 0.6667, 0.3669], ["C", 0.8333, 0.0, 0.3669], ["C", 0.6667, 0.1667, 0.3669], ["C", 0.8333, 0.5, 0.3669], ["C", 0.0, 0.8333, 0.3669], ["C", 0.0, 0.3333, 0.3669], ["H", 0.1667, 0.6667, 0.3433], ["H", 0.3333, 0.0, 0.3433], ["H", 0.1667, 0.1667, 0.3433], ["H", 0.3333, 0.5, 0.3433], ["H", 0.5, 0.8333, 0.3433], ["H", 0.5, 0.3333, 0.3433], ["H", 0.6667, 0.6667, 0.3433], ["H", 0.8333, 0.0, 0.3433], ["H", 0.6667, 0.1667, 0.3433], ["H", 0.8333, 0.5, 0.3433], ["H", 0.0, 0.8333, 0.3433], ["H", 0.0, 0.3333, 0.3433], ["Si", 0.9993, 0.5025, 0.0015], ["Si", 0.165, 0.8366, 0.9996], ["Si", 0.9975, 0.001, 0.9979], ["Si", 0.1646, 0.3381, 0.0002], ["Si", 0.3311, 0.6698, 0.9996], ["Si", 0.3324, 0.1737, 0.9974], ["Si", 0.5009, 0.5041, 0.0011], ["Si", 0.6608, 0.8315, 0.998], ["Si", 0.5027, 0.0059, 0.9998], ["Si", 0.669, 0.3344, 0.0022], ["Si", 0.8269, 0.6636, 0.0006], ["Si", 0.8348, 0.1689, 0.0006], ["C", 0.1668, 0.6702, 0.0139], ["C", 0.3336, 0.005, 0.0121], ["C", 0.165, 0.1698, 0.0129], ["C", 0.333, 0.5037, 0.0134], ["C", 0.4976, 0.8361, 0.013], ["C", 0.5005, 0.3359, 0.0135], ["C", 0.6652, 0.6697, 0.0143], ["C", 0.8296, 0.9984, 0.0124], ["C", 0.6674, 0.1675, 0.0146], ["C", 0.8333, 0.5015, 0.015], ["C", 0.9967, 0.8331, 0.0127], ["C", 0.9994, 0.3358, 0.0145], ["Si", 0.1671, 0.6676, 0.0553], ["Si", 0.3333, 0.0011, 0.0545], ["Si", 0.1663, 0.167, 0.0546], ["Si", 0.3332, 0.5007, 0.0552], ["Si", 0.4996, 0.8339, 0.0549], ["Si", 0.4995, 0.3334, 0.0552], ["Si", 0.6667, 0.6677, 0.0554], ["Si", 0.8326, 0.9992, 0.0545], ["Si", 0.6666, 0.1663, 0.0557], ["Si", 0.8335, 0.5004, 0.0559], ["Si", 0.9994, 0.8335, 0.0547], ["Si", 1.0, 0.3334, 0.0556], ["C", 0.1667, 0.5, 0.069], ["C", 0.3333, 0.8333, 0.069], ["C", 0.1667, 1.0, 0.069], ["C", 0.3333, 0.3333, 0.069], ["C", 0.5, 0.6667, 0.069], ["C", 0.5, 0.1667, 0.069], ["C", 0.6667, 0.5, 0.069], ["C", 0.8333, 0.8333, 0.069], ["C", 0.6667, 1.0, 0.069], ["C", 0.8333, 0.3333, 0.069], ["C", 0.0, 0.6667, 0.069], ["C", 0.0, 0.1667, 0.069], ["Si", 0.1667, 0.5, 0.1106], ["Si", 0.3333, 0.8333, 0.1106], ["Si", 0.1667, 1.0, 0.1106], ["Si", 0.3333, 0.3333, 0.1106], ["Si", 0.5, 0.6667, 0.1106], ["Si", 0.5, 0.1667, 0.1106], ["Si", 0.6667, 0.5, 0.1106], ["Si", 0.8333, 0.8333, 0.1106], ["Si", 0.6667, 1.0, 0.1106], ["Si", 0.8333, 0.3333, 0.1106], ["Si", 0.0, 0.6667, 0.1106], ["Si", 0.0, 0.1667, 0.1106], ["C", 0.1667, 0.6667, 0.1245], ["C", 0.3333, 0.0, 0.1245], ["C", 0.1667, 0.1667, 0.1245], ["C", 0.3333, 0.5, 0.1245], ["C", 0.5, 0.8333, 0.1245], ["C", 0.5, 0.3333, 0.1245], ["C", 0.6667, 0.6667, 0.1245], ["C", 0.8333, 0.0, 0.1245], ["C", 0.6667, 0.1667, 0.1245], ["C", 0.8333, 0.5, 0.1245], ["C", 0.0, 0.8333, 0.1245], ["C", 0.0, 0.3333, 0.1245], ["Si", 0.1667, 0.6667, 0.1659], ["Si", 0.3333, 0.0, 0.1659], ["Si", 0.1667, 0.1667, 0.1659], ["Si", 0.3333, 0.5, 0.1659], ["Si", 0.5, 0.8333, 0.1659], ["Si", 0.5, 0.3333, 0.1659], ["Si", 0.6667, 0.6667, 0.1659], ["Si", 0.8333, 0.0, 0.1659], ["Si", 0.6667, 0.1667, 0.1659], ["Si", 0.8333, 0.5, 0.1659], ["Si", 0.0, 0.8333, 0.1659], ["Si", 0.0, 0.3333, 0.1659], ["C", 1.0, 0.5, 0.1796], ["C", 0.1667, 0.8333, 0.1796], ["C", 0.0, 0.0, 0.1796], ["C", 0.1667, 0.3333, 0.1796], ["C", 0.3333, 0.6667, 0.1796], ["C", 0.3333, 0.1667, 0.1796], ["C", 0.5, 0.5, 0.1796], ["C", 0.6667, 0.8333, 0.1796], ["C", 0.5, 1.0, 0.1796], ["C", 0.6667, 0.3333, 0.1796], ["C", 0.8333, 0.6667, 0.1796], ["C", 0.8333, 0.1667, 0.1796], ["Si", 1.0, 0.5, 0.2212], ["Si", 0.1667, 0.8333, 0.2212], ["Si", 0.0, 0.0, 0.2212], ["Si", 0.1667, 0.3333, 0.2212], ["Si", 0.3333, 0.6667, 0.2212], ["Si", 0.3333, 0.1667, 0.2212], ["Si", 0.5, 0.5, 0.2212], ["Si", 0.6667, 0.8333, 0.2212], ["Si", 0.5, 1.0, 0.2212], ["Si", 0.6667, 0.3333, 0.2212], ["Si", 0.8333, 0.6667, 0.2212], ["Si", 0.8333, 0.1667, 0.2212], ["C", 0.1667, 0.6667, 0.2351], ["C", 0.3333, 0.0, 0.2351], ["C", 0.1667, 0.1667, 0.2351], ["C", 0.3333, 0.5, 0.2351], ["C", 0.5, 0.8333, 0.2351], ["C", 0.5, 0.3333, 0.2351], ["C", 0.6667, 0.6667, 0.2351], ["C", 0.8333, 0.0, 0.2351], ["C", 0.6667, 0.1667, 0.2351], ["C", 0.8333, 0.5, 0.2351], ["C", 0.0, 0.8333, 0.2351], ["C", 0.0, 0.3333, 0.2351], ["H", 0.1667, 0.6667, 0.2586], ["H", 0.3333, 0.0, 0.2586], ["H", 0.1667, 0.1667, 0.2586], ["H", 0.3333, 0.5, 0.2586], ["H", 0.5, 0.8333, 0.2586], ["H", 0.5, 0.3333, 0.2586], ["H", 0.6667, 0.6667, 0.2586], ["H", 0.8333, 0.0, 0.2586], ["H", 0.6667, 0.1667, 0.2586], ["H", 0.8333, 0.5, 0.2586], ["H", 0.0, 0.8333, 0.2586], ["H", 0.0, 0.3333, 0.2586], ["Zn", 0.3717, 0.9062, 0.8258], ["O", 0.4972, 0.9828, 0.637], ["O", 0.2953, 0.4371, 0.8466], ["Hf", 0.7113, 0.1679, 0.8362], ["O", 0.5129, 0.051, 0.8585], ["Zn", 0.0671, 0.3956, 0.8333], ["O", 0.9995, 0.833, 0.6844], ["O", 0.1713, 0.0367, 0.8082], ["Hf", 0.5732, 0.8918, 0.8775], ["O", 0.3418, 0.2238, 0.8687], ["O", 0.0654, 0.5151, 0.8653], ["O", 0.5982, 0.7507, 0.8999], ["Hf", 0.6343, 0.4547, 0.9371], ["O", 0.4796, 0.4664, 0.9118], ["Hf", 0.2177, 0.3691, 0.7411], ["O", 0.0047, 0.5095, 0.9655], ["Hf", 0.7528, 0.4793, 0.8138], ["O", 0.9168, 0.2256, 0.8488], ["Zn", 0.3314, 0.1884, 0.8272], ["O", 0.5338, 0.7361, 0.7874], ["Zn", 0.4988, 0.1631, 0.657], ["O", 0.3807, 0.3326, 0.7351], ["O", 0.3964, 0.8475, 0.9058], ["O", 0.844, 0.1527, 0.64], ["O", 0.1669, 0.8299, 0.6383], ["O", 0.3276, 0.6692, 0.9625], ["O", 0.631, 0.5704, 0.8046], ["Hf", 0.6016, 0.2074, 0.7718], ["O", 0.8937, 0.3449, 0.9128], ["O", 0.4917, 0.5047, 0.6386], ["O", 0.5958, 0.2702, 0.9146], ["O", 0.2227, 0.412, 0.6942], ["O", 0.1675, 0.34, 0.6375], ["Zn", 0.1553, 0.1711, 0.9456], ["Hf", 0.0352, 0.2123, 0.6699], ["Hf", 0.8798, 0.497, 0.8816], ["O", 0.1775, 0.5492, 0.8079], ["O", 0.8367, 0.0188, 0.6984], ["O", 0.5102, 0.5146, 0.9647], ["Hf", 0.0922, 0.4512, 0.9329], ["O", 0.7849, 0.3076, 0.802], ["Zn", 0.3872, 0.1843, 0.7132], ["O", 0.8938, 0.8493, 0.8056], ["O", 0.672, 0.84, 0.6372], ["O", 0.4984, 0.8311, 0.688], ["Hf", 0.7301, 0.7467, 0.7774], ["Zn", 0.4976, 0.1976, 0.8791], ["O", 0.1099, 0.257, 0.9081], ["Hf", 0.3721, 0.5817, 0.813], ["Zn", 0.634, 0.4764, 0.6585], ["Zn", 0.8469, 0.1151, 0.74], ["O", 0.5553, 0.0433, 0.8014], ["O", 0.0711, 0.9412, 0.7499], ["Hf", 0.3403, 0.8412, 0.6692], ["Hf", 0.2296, 0.7061, 0.8786], ["O", 0.8184, 0.6453, 0.6388], ["O", 0.1172, 0.1188, 0.6956], ["Hf", 0.9562, 0.9235, 0.7155], ["Zn", 0.3356, 0.8575, 0.9447], ["O", 0.7153, 0.3491, 0.8555], ["Hf", 0.7596, 0.3083, 0.7022], ["Zn", 0.2463, 0.9756, 0.7681], ["O", 0.1647, 0.833, 0.9633], ["Zn", 0.0207, 0.0425, 0.7826], ["Zn", 0.1076, 0.5093, 0.7047], ["Hf", 0.4838, 0.6537, 0.9346], ["O", 0.323, 0.4326, 0.7818], ["O", 0.3985, 0.7454, 0.8483], ["Zn", 0.1701, 0.0167, 0.6622], ["O", 0.8684, 0.5315, 0.699], ["O", 0.8867, 0.6251, 0.8462], ["O", 0.0013, 0.005, 0.9626], ["O", 0.6765, 0.3303, 0.9659], ["O", 0.3356, 0.1676, 0.6374], ["O", 0.7408, 0.2129, 0.7407], ["Hf", 0.9839, 0.6552, 0.6654], ["O", 0.1648, 0.6894, 0.6881], ["O", 0.6729, 0.4219, 0.7606], ["O", 0.6384, 0.1318, 0.6815], ["O", 0.9461, 0.3143, 0.6929], ["O", 0.7172, 0.0655, 0.9025], ["O", 0.0432, 0.193, 0.754], ["O", 0.5127, 0.2808, 0.8061], ["O", 0.7717, 0.7292, 0.7346], ["O", 0.5928, 0.3643, 0.6954], ["O", 0.1849, 0.8317, 0.8537], ["O", 0.3376, 0.0216, 0.6855], ["Zn", 0.92, 0.187, 0.89], ["O", 0.3309, 0.6736, 0.6386], ["Hf", 0.3035, 0.3744, 0.8866], ["Zn", 0.1042, 0.6113, 0.7752], ["O", 0.8357, 0.1809, 0.9648], ["O", 0.9363, 0.6204, 0.7913], ["O", 0.5166, 0.0179, 0.9627], ["O", 0.2824, 0.549, 0.9082], ["O", 0.9967, 0.513, 0.6377], ["Zn", 0.983, 0.6856, 0.9438], ["Hf", 0.6902, 0.1713, 0.9367], ["Hf", 0.0438, 0.7979, 0.8192], ["O", 0.8067, 0.6356, 0.9648], ["O", 0.7992, 0.5723, 0.9111], ["O", 0.7897, 0.9626, 0.7689], ["O", 0.0816, 0.6374, 0.9132], ["O", 0.1585, 0.352, 0.9638], ["O", 0.3332, 0.1923, 0.9619], ["Hf", 0.6784, 0.9738, 0.6681], ["O", 0.1504, 0.5181, 0.7455], ["O", 0.695, 0.9646, 0.8411], ["Zn", 0.7071, 0.5318, 0.7241], ["O", 0.6622, 0.3317, 0.6374], ["Zn", 0.6497, 0.9327, 0.7993], ["Zn", 0.3344, 0.5119, 0.6595], ["Zn", 0.4795, 0.3945, 0.774], ["O", 0.2198, 0.8188, 0.7937], ["O", 0.63, 0.8063, 0.9626], ["O", 0.0157, 0.0339, 0.6393], ["O", 0.422, 0.0983, 0.7492]]}, "structure_after_r2scan": {"lattice_angstrom": [[9.228, 5.328, 0.0], [-9.228, 5.328, 0.0], [0.0, 0.0, 45.528]], "sites_fractional": [["Si", 0.9998, 0.4987, 0.6014], ["Si", 0.1671, 0.8313, 0.6016], ["Si", 0.0021, 0.0047, 0.6039], ["Si", 0.1655, 0.3319, 0.6015], ["Si", 0.333, 0.6675, 0.6021], ["Si", 0.3348, 0.1673, 0.6018], ["Si", 0.4973, 0.4995, 0.602], ["Si", 0.6682, 0.8329, 0.602], ["Si", 0.5005, 0.9955, 0.6009], ["Si", 0.6676, 0.3318, 0.6007], ["Si", 0.8304, 0.6621, 0.6022], ["Si", 0.8365, 0.1644, 0.6038], ["C", 0.1669, 0.666, 0.5878], ["C", 0.334, 0.9988, 0.5883], ["C", 0.1678, 0.1668, 0.5882], ["C", 0.3317, 0.4998, 0.5886], ["C", 0.5005, 0.8307, 0.5877], ["C", 0.5003, 0.3341, 0.588], ["C", 0.666, 0.6651, 0.5887], ["C", 0.8353, 0.9997, 0.5886], ["C", 0.6687, 0.1639, 0.5889], ["C", 0.8337, 0.499, 0.5874], ["C", 0.9991, 0.8336, 0.5901], ["C", 0.9989, 0.3312, 0.5886], ["Si", 0.1669, 0.6666, 0.5466], ["Si", 0.3333, 0.9996, 0.5467], ["Si", 0.1666, 0.1665, 0.5468], ["Si", 0.333, 0.5, 0.5468], ["Si", 0.4999, 0.8326, 0.5465], ["Si", 0.4998, 0.3336, 0.5467], ["Si", 0.6666, 0.6662, 0.5469], ["Si", 0.834, 0.0003, 0.5471], ["Si", 0.6676, 0.1659, 0.547], ["Si", 0.8334, 0.5, 0.5465], ["Si", 0.9995, 0.8336, 0.5474], ["Si", 0.9992, 0.3324, 0.5469], ["C", 0.1667, 0.5, 0.5329], ["C", 0.3333, 0.8333, 0.5329], ["C", 0.1667, 1.0, 0.5329], ["C", 0.3333, 0.3333, 0.5329], ["C", 0.5, 0.6667, 0.5329], ["C", 0.5, 0.1667, 0.5329], ["C", 0.6667, 0.5, 0.5329], ["C", 0.8333, 0.8333, 0.5329], ["C", 0.6667, 1.0, 0.5329], ["C", 0.8333, 0.3333, 0.5329], ["C", 0.0, 0.6667, 0.5329], ["C", 0.0, 0.1667, 0.5329], ["Si", 0.1667, 0.5, 0.4913], ["Si", 0.3333, 0.8333, 0.4913], ["Si", 0.1667, 1.0, 0.4913], ["Si", 0.3333, 0.3333, 0.4913], ["Si", 0.5, 0.6667, 0.4913], ["Si", 0.5, 0.1667, 0.4913], ["Si", 0.6667, 0.5, 0.4913], ["Si", 0.8333, 0.8333, 0.4913], ["Si", 0.6667, 1.0, 0.4913], ["Si", 0.8333, 0.3333, 0.4913], ["Si", 0.0, 0.6667, 0.4913], ["Si", 0.0, 0.1667, 0.4913], ["C", 0.1667, 0.6667, 0.4775], ["C", 0.3333, 0.0, 0.4775], ["C", 0.1667, 0.1667, 0.4775], ["C", 0.3333, 0.5, 0.4775], ["C", 0.5, 0.8333, 0.4775], ["C", 0.5, 0.3333, 0.4775], ["C", 0.6667, 0.6667, 0.4775], ["C", 0.8333, 0.0, 0.4775], ["C", 0.6667, 0.1667, 0.4775], ["C", 0.8333, 0.5, 0.4775], ["C", 0.0, 0.8333, 0.4775], ["C", 0.0, 0.3333, 0.4775], ["Si", 0.1667, 0.6667, 0.436], ["Si", 0.3333, 0.0, 0.436], ["Si", 0.1667, 0.1667, 0.436], ["Si", 0.3333, 0.5, 0.436], ["Si", 0.5, 0.8333, 0.436], ["Si", 0.5, 0.3333, 0.436], ["Si", 0.6667, 0.6667, 0.436], ["Si", 0.8333, 0.0, 0.436], ["Si", 0.6667, 0.1667, 0.436], ["Si", 0.8333, 0.5, 0.436], ["Si", 0.0, 0.8333, 0.436], ["Si", 0.0, 0.3333, 0.436], ["C", 1.0, 0.5, 0.4223], ["C", 0.1667, 0.8333, 0.4223], ["C", 0.0, 0.0, 0.4223], ["C", 0.1667, 0.3333, 0.4223], ["C", 0.3333, 0.6667, 0.4223], ["C", 0.3333, 0.1667, 0.4223], ["C", 0.5, 0.5, 0.4223], ["C", 0.6667, 0.8333, 0.4223], ["C", 0.5, 1.0, 0.4223], ["C", 0.6667, 0.3333, 0.4223], ["C", 0.8333, 0.6667, 0.4223], ["C", 0.8333, 0.1667, 0.4223], ["Si", 1.0, 0.5, 0.3807], ["Si", 0.1667, 0.8333, 0.3807], ["Si", 0.0, 0.0, 0.3807], ["Si", 0.1667, 0.3333, 0.3807], ["Si", 0.3333, 0.6667, 0.3807], ["Si", 0.3333, 0.1667, 0.3807], ["Si", 0.5, 0.5, 0.3807], ["Si", 0.6667, 0.8333, 0.3807], ["Si", 0.5, 1.0, 0.3807], ["Si", 0.6667, 0.3333, 0.3807], ["Si", 0.8333, 0.6667, 0.3807], ["Si", 0.8333, 0.1667, 0.3807], ["C", 0.1667, 0.6667, 0.3669], ["C", 0.3333, 0.0, 0.3669], ["C", 0.1667, 0.1667, 0.3669], ["C", 0.3333, 0.5, 0.3669], ["C", 0.5, 0.8333, 0.3669], ["C", 0.5, 0.3333, 0.3669], ["C", 0.6667, 0.6667, 0.3669], ["C", 0.8333, 0.0, 0.3669], ["C", 0.6667, 0.1667, 0.3669], ["C", 0.8333, 0.5, 0.3669], ["C", 0.0, 0.8333, 0.3669], ["C", 0.0, 0.3333, 0.3669], ["H", 0.1667, 0.6667, 0.3433], ["H", 0.3333, 0.0, 0.3433], ["H", 0.1667, 0.1667, 0.3433], ["H", 0.3333, 0.5, 0.3433], ["H", 0.5, 0.8333, 0.3433], ["H", 0.5, 0.3333, 0.3433], ["H", 0.6667, 0.6667, 0.3433], ["H", 0.8333, 0.0, 0.3433], ["H", 0.6667, 0.1667, 0.3433], ["H", 0.8333, 0.5, 0.3433], ["H", 0.0, 0.8333, 0.3433], ["H", 0.0, 0.3333, 0.3433], ["Si", 0.9996, 0.5013, 0.0017], ["Si", 0.1658, 0.8351, 0.9996], ["Si", 0.9972, 0.9985, 0.998], ["Si", 0.1648, 0.3351, 0.0005], ["Si", 0.3308, 0.6665, 0.9997], ["Si", 0.3323, 0.1709, 0.9975], ["Si", 0.502, 0.5024, 0.0007], ["Si", 0.6609, 0.8302, 0.9983], ["Si", 0.5028, 0.0041, 0.9998], ["Si", 0.669, 0.3328, 0.002], ["Si", 0.828, 0.6628, 0.0006], ["Si", 0.8354, 0.1678, 0.0008], ["C", 0.1671, 0.6688, 0.0139], ["C", 0.334, 0.0033, 0.0122], ["C", 0.1649, 0.1674, 0.013], ["C", 0.3337, 0.5013, 0.0133], ["C", 0.4973, 0.8342, 0.013], ["C", 0.5006, 0.3343, 0.0133], ["C", 0.6657, 0.6684, 0.0142], ["C", 0.83, 0.9973, 0.0125], ["C", 0.6676, 0.1663, 0.0145], ["C", 0.8333, 0.5, 0.0149], ["C", 0.9976, 0.8317, 0.0128], ["C", 0.0001, 0.3348, 0.0146], ["Si", 0.1671, 0.6673, 0.0554], ["Si", 0.3334, 0.0007, 0.0546], ["Si", 0.1662, 0.1666, 0.0546], ["Si", 0.3335, 0.5003, 0.0552], ["Si", 0.4994, 0.8335, 0.0549], ["Si", 0.4996, 0.3332, 0.0551], ["Si", 0.6668, 0.6674, 0.0554], ["Si", 0.8325, 0.9989, 0.0546], ["Si", 0.6666, 0.1661, 0.0557], ["Si", 0.8334, 0.5001, 0.0559], ["Si", 0.9994, 0.833, 0.0548], ["Si", 1.0, 0.3332, 0.0557], ["C", 0.1667, 0.5, 0.069], ["C", 0.3333, 0.8333, 0.069], ["C", 0.1667, 1.0, 0.069], ["C", 0.3333, 0.3333, 0.069], ["C", 0.5, 0.6667, 0.069], ["C", 0.5, 0.1667, 0.069], ["C", 0.6667, 0.5, 0.069], ["C", 0.8333, 0.8333, 0.069], ["C", 0.6667, 1.0, 0.069], ["C", 0.8333, 0.3333, 0.069], ["C", 0.0, 0.6667, 0.069], ["C", 0.0, 0.1667, 0.069], ["Si", 0.1667, 0.5, 0.1106], ["Si", 0.3333, 0.8333, 0.1106], ["Si", 0.1667, 1.0, 0.1106], ["Si", 0.3333, 0.3333, 0.1106], ["Si", 0.5, 0.6667, 0.1106], ["Si", 0.5, 0.1667, 0.1106], ["Si", 0.6667, 0.5, 0.1106], ["Si", 0.8333, 0.8333, 0.1106], ["Si", 0.6667, 1.0, 0.1106], ["Si", 0.8333, 0.3333, 0.1106], ["Si", 0.0, 0.6667, 0.1106], ["Si", 0.0, 0.1667, 0.1106], ["C", 0.1667, 0.6667, 0.1245], ["C", 0.3333, 0.0, 0.1245], ["C", 0.1667, 0.1667, 0.1245], ["C", 0.3333, 0.5, 0.1245], ["C", 0.5, 0.8333, 0.1245], ["C", 0.5, 0.3333, 0.1245], ["C", 0.6667, 0.6667, 0.1245], ["C", 0.8333, 0.0, 0.1245], ["C", 0.6667, 0.1667, 0.1245], ["C", 0.8333, 0.5, 0.1245], ["C", 0.0, 0.8333, 0.1245], ["C", 0.0, 0.3333, 0.1245], ["Si", 0.1667, 0.6667, 0.1659], ["Si", 0.3333, 0.0, 0.1659], ["Si", 0.1667, 0.1667, 0.1659], ["Si", 0.3333, 0.5, 0.1659], ["Si", 0.5, 0.8333, 0.1659], ["Si", 0.5, 0.3333, 0.1659], ["Si", 0.6667, 0.6667, 0.1659], ["Si", 0.8333, 0.0, 0.1659], ["Si", 0.6667, 0.1667, 0.1659], ["Si", 0.8333, 0.5, 0.1659], ["Si", 0.0, 0.8333, 0.1659], ["Si", 0.0, 0.3333, 0.1659], ["C", 1.0, 0.5, 0.1796], ["C", 0.1667, 0.8333, 0.1796], ["C", 0.0, 0.0, 0.1796], ["C", 0.1667, 0.3333, 0.1796], ["C", 0.3333, 0.6667, 0.1796], ["C", 0.3333, 0.1667, 0.1796], ["C", 0.5, 0.5, 0.1796], ["C", 0.6667, 0.8333, 0.1796], ["C", 0.5, 1.0, 0.1796], ["C", 0.6667, 0.3333, 0.1796], ["C", 0.8333, 0.6667, 0.1796], ["C", 0.8333, 0.1667, 0.1796], ["Si", 1.0, 0.5, 0.2212], ["Si", 0.1667, 0.8333, 0.2212], ["Si", 0.0, 0.0, 0.2212], ["Si", 0.1667, 0.3333, 0.2212], ["Si", 0.3333, 0.6667, 0.2212], ["Si", 0.3333, 0.1667, 0.2212], ["Si", 0.5, 0.5, 0.2212], ["Si", 0.6667, 0.8333, 0.2212], ["Si", 0.5, 1.0, 0.2212], ["Si", 0.6667, 0.3333, 0.2212], ["Si", 0.8333, 0.6667, 0.2212], ["Si", 0.8333, 0.1667, 0.2212], ["C", 0.1667, 0.6667, 0.2351], ["C", 0.3333, 0.0, 0.2351], ["C", 0.1667, 0.1667, 0.2351], ["C", 0.3333, 0.5, 0.2351], ["C", 0.5, 0.8333, 0.2351], ["C", 0.5, 0.3333, 0.2351], ["C", 0.6667, 0.6667, 0.2351], ["C", 0.8333, 0.0, 0.2351], ["C", 0.6667, 0.1667, 0.2351], ["C", 0.8333, 0.5, 0.2351], ["C", 0.0, 0.8333, 0.2351], ["C", 0.0, 0.3333, 0.2351], ["H", 0.1667, 0.6667, 0.2586], ["H", 0.3333, 0.0, 0.2586], ["H", 0.1667, 0.1667, 0.2586], ["H", 0.3333, 0.5, 0.2586], ["H", 0.5, 0.8333, 0.2586], ["H", 0.5, 0.3333, 0.2586], ["H", 0.6667, 0.6667, 0.2586], ["H", 0.8333, 0.0, 0.2586], ["H", 0.6667, 0.1667, 0.2586], ["H", 0.8333, 0.5, 0.2586], ["H", 0.0, 0.8333, 0.2586], ["H", 0.0, 0.3333, 0.2586], ["Zn", 0.3798, 0.8961, 0.8259], ["O", 0.4996, 0.9834, 0.6374], ["O", 0.3035, 0.4311, 0.8471], ["Hf", 0.7208, 0.1564, 0.8356], ["O", 0.5256, 0.0434, 0.859], ["Zn", 0.0848, 0.39, 0.8347], ["O", 0.0053, 0.8231, 0.6838], ["O", 0.17, 0.0271, 0.8084], ["Hf", 0.5876, 0.8857, 0.8777], ["O", 0.358, 0.2214, 0.8678], ["O", 0.076, 0.5114, 0.8656], ["O", 0.6136, 0.7469, 0.9005], ["Hf", 0.6462, 0.4587, 0.9369], ["O", 0.4912, 0.4645, 0.9112], ["Hf", 0.2271, 0.3727, 0.7401], ["O", 0.0054, 0.5084, 0.9656], ["Hf", 0.77, 0.4669, 0.8141], ["O", 0.9265, 0.2215, 0.8491], ["Zn", 0.3363, 0.1757, 0.8265], ["O", 0.5556, 0.7207, 0.7899], ["Zn", 0.5053, 0.1663, 0.6576], ["O", 0.4158, 0.3706, 0.7329], ["O", 0.4109, 0.8342, 0.9073], ["O", 0.8472, 0.1546, 0.6405], ["O", 0.1684, 0.825, 0.6382], ["O", 0.3239, 0.6604, 0.9623], ["O", 0.6548, 0.545, 0.7955], ["Hf", 0.5917, 0.1784, 0.7704], ["O", 0.9094, 0.3413, 0.9131], ["O", 0.4897, 0.5017, 0.6385], ["O", 0.6176, 0.2792, 0.9132], ["O", 0.2181, 0.4024, 0.6939], ["O", 0.1623, 0.3334, 0.6379], ["Zn", 0.1546, 0.161, 0.9453], ["Hf", 0.0341, 0.2044, 0.671], ["Hf", 0.8889, 0.4874, 0.8825], ["O", 0.1874, 0.5468, 0.8086], ["O", 0.839, 0.0038, 0.6967], ["O", 0.5129, 0.5124, 0.9641], ["Hf", 0.103, 0.4544, 0.9345], ["O", 0.7833, 0.2919, 0.8005], ["Zn", 0.3805, 0.1846, 0.7117], ["O", 0.8949, 0.8275, 0.8075], ["O", 0.6712, 0.8413, 0.6375], ["O", 0.501, 0.8354, 0.6885], ["Hf", 0.7505, 0.7404, 0.7751], ["Zn", 0.5162, 0.198, 0.878], ["O", 0.1213, 0.2398, 0.9073], ["Hf", 0.3783, 0.5727, 0.8131], ["Zn", 0.638, 0.4755, 0.6561], ["Zn", 0.8711, 0.1205, 0.7376], ["O", 0.5585, 0.0224, 0.8017], ["O", 0.0418, 0.9072, 0.7515], ["Hf", 0.3401, 0.8369, 0.6691], ["Hf", 0.2417, 0.6999, 0.8791], ["O", 0.8231, 0.6438, 0.6387], ["O", 0.1208, 0.1105, 0.6975], ["Hf", 0.9489, 0.9047, 0.7137], ["Zn", 0.3378, 0.8517, 0.9449], ["O", 0.7283, 0.3383, 0.8554], ["Hf", 0.7475, 0.3025, 0.7089], ["Zn", 0.2298, 0.9592, 0.7666], ["O", 0.1673, 0.8314, 0.9631], ["Zn", 0.0217, 0.036, 0.783], ["Zn", 0.0889, 0.4949, 0.7053], ["Hf", 0.4895, 0.6537, 0.9345], ["O", 0.3283, 0.4218, 0.7827], ["O", 0.4102, 0.7385, 0.849], ["Zn", 0.1723, 0.0098, 0.6613], ["O", 0.8795, 0.5105, 0.6973], ["O", 0.895, 0.6136, 0.8467], ["O", 0.999, 0.9984, 0.9627], ["O", 0.6768, 0.3276, 0.9657], ["O", 0.3378, 0.165, 0.6376], ["O", 0.7129, 0.15, 0.7416], ["Hf", 0.9847, 0.6415, 0.6646], ["O", 0.1683, 0.6786, 0.6878], ["O", 0.6746, 0.3706, 0.7481], ["O", 0.6468, 0.1407, 0.6823], ["O", 0.9383, 0.287, 0.701], ["O", 0.7244, 0.062, 0.903], ["O", 0.0617, 0.1961, 0.7556], ["O", 0.5199, 0.2693, 0.8054], ["O", 0.757, 0.7053, 0.7314], ["O", 0.5845, 0.3545, 0.6918], ["O", 0.1975, 0.8259, 0.8539], ["O", 0.3376, 0.0175, 0.6858], ["Zn", 0.9301, 0.1817, 0.8907], ["O", 0.3323, 0.6724, 0.6384], ["Hf", 0.3133, 0.3646, 0.8869], ["Zn", 0.1202, 0.6106, 0.775], ["O", 0.8371, 0.1791, 0.965], ["O", 0.9495, 0.6071, 0.7917], ["O", 0.5177, 0.0159, 0.9626], ["O", 0.2881, 0.5387, 0.908], ["O", 0.0001, 0.5055, 0.637], ["Zn", 0.9876, 0.6851, 0.9434], ["Hf", 0.6929, 0.1662, 0.9371], ["Hf", 0.0516, 0.788, 0.8197], ["O", 0.8097, 0.6359, 0.9647], ["O", 0.8174, 0.5745, 0.9114], ["O", 0.8085, 0.9569, 0.7687], ["O", 0.0954, 0.6384, 0.9134], ["O", 0.1585, 0.3456, 0.964], ["O", 0.3322, 0.1855, 0.962], ["Hf", 0.6785, 0.9773, 0.668], ["O", 0.1673, 0.5213, 0.7451], ["O", 0.709, 0.957, 0.8412], ["Zn", 0.6339, 0.5025, 0.7221], ["O", 0.6647, 0.3297, 0.6363], ["Zn", 0.6652, 0.9225, 0.7985], ["Zn", 0.3285, 0.5062, 0.6586], ["Zn", 0.4833, 0.3793, 0.7743], ["O", 0.2272, 0.8152, 0.7934], ["O", 0.6293, 0.8054, 0.9628], ["O", 0.0174, 0.0308, 0.64], ["O", 0.4019, 0.1034, 0.7501]]}, "definitions": "The barrier for holes is the channel's valence edge less the insulator's, and that for electrons is the insulator's conduction edge less the channel's. By our own rule, the glass's valence edge passes over one filled level for every 20 anions, which in oxides usually puts it 0.2 to 0.7 eV under the highest, and with nitrogen can put it further. Its conduction edge passes over up to as many empty levels that are spread over fewer than ten atoms.", "run_times": ["r²SCAN and HSE06 on the channel's crystal (8 atoms): 8 s on 16 vCPUs (Intel Xeon).", "melt, quench and vibrations of the glass with PET-MAD, 6 runs (115 atoms): 2,592 to 3,859 s each on 4 vCPUs (AMD EPYC).", "r²SCAN relaxation of the glass in the DFT code, 6 runs (115 atoms): 152 to 586 s each on 16 vCPUs (AMD EPYC, Intel Xeon).", "levels of the glass in the DFT code, once with HSE06 and twice with dielectric-dependent PBE0, 6 runs (115 atoms): 566 to 1,072 s each on 16 vCPUs (AMD EPYC, Intel Xeon).", "melt and quench of the insulator on the channel with PET-MAD, 10 runs (285 atoms): 854 to 1,776 s each on 16 vCPUs (AMD EPYC, Intel Xeon).", "r²SCAN relaxation of the stack in the DFT code, 10 runs (381 atoms): 291 to 664 s each on 16 vCPUs (Intel Xeon)."]}